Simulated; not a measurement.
{"formula": "CdSiSb2", "space_group": "I-42d", "property": "dielectric response", "method": {"name": "r²SCAN perturbation theory for the field, and r²SCAN+rVV10 finite displacements for the vibrations, at 0 K", "program": "dft", "known_error": "In our tests against measurements, in r²SCAN, electronic permittivities of main-group and closed-shell compounds were typically 4% too high (65 crystals), and static ones under 20 were 4% off (85, mostly measured at room temperature)."}, "notes": ["In our tests on crystals that have gaps under 1.5 eV and no Pb or Bi, the electronic permittivity was up to 40% off.", "The indices and the reflectance, at normal incidence, hold well below the gap and above the vibrations, and the polarisability is by Clausius and Mossotti's relation. A single permittivity is a mean over directions, and the single index and the reflectance follow from the mean electronic permittivity. The principal indices are listed lowest first, and the birefringence is their spread.", "Tensors have x along a and y in the plane of a and b, and a Born tensor is that of the atom at its site's listed position, with a row for each direction of the field.", "The listed frequencies are harmonic, at Γ and transverse, with each degenerate set given once. Stability away from Γ wasn't calculated.", "The static permittivity is for a cell that keeps its shape, so it leaves out any part from a piezoelectric strain.", "The values leave out spin–orbit coupling.", "The remaining notes are on the crystal's structure and ground state.", "Without spin–orbit coupling, a narrow gap in r²SCAN+rVV10 of a compound of Sb, Te, Hg or Tl can be too wide as well as too narrow.", "With spin–orbit coupling a gap in r²SCAN+rVV10 is usually too narrow, so it needn't be nearer the real one than the gap without."], "caution": "Some of these results are doubtful; see the notes after them.", "values": {"static_permittivity": 16.0, "electronic_permittivity": 14.6, "ionic_permittivity": 1.4, "refractive_index": 3.82, "principal_refractive_indices": [3.804, 3.804, 3.852], "birefringence": 0.048, "reflectance_below_the_gap": 0.342, "electronic_polarisability_Å3_per_formula_unit": 23.4, "static_permittivity_tensor": [[16.0, 0, 0], [0, 16.0, 0], [0, 0, 16.0]], "electronic_permittivity_tensor": [[14.5, 0, 0], [0, 14.5, 0], [0, 0, 14.8]], "born_charges_e": [{"site": "Cd", "mean": 1.97, "tensor": [[2.11, -0.02, 0], [0.02, 2.11, 0], [0, 0, 1.67]]}, {"site": "Si", "mean": 1.09, "tensor": [[1.11, -0.07, 0], [0.07, 1.11, 0], [0, 0, 1.06]]}, {"site": "Sb", "mean": -1.53, "tensor": [[-1.63, 0, 0], [0, -1.59, -0.19], [0, -0.27, -1.37]]}], "infrared_active_frequencies_cm-1": [37, 66, 81, 145, 164, 165, 320, 324, 338], "permittivity_that_each_adds": [0.07, 0.11, 0.16, 0.41, 0.22, 0.2, 0.07, 0.0, 0.17], "other_optical_frequencies_cm-1": [66, 138, 141, 154, 163, 336], "highest_polar_longitudinal_frequency_cm-1": 341}, "structure": {"cell": {"a": 6.318, "c": 11.984}, "sites": [["Cd", "4a", 0, 0, 0], ["Si", "4b", 0, 0, 0.5], ["Sb", "8d", 0.2788, 0.25, 0.125]], "relaxed_in": "r²SCAN+rVV10", "starting_structure": "a calculated one from the Alexandria database"}, "ground_state": {"method": "r²SCAN+rVV10", "program": "dft", "energy_above_hull_meV_per_atom": 79, "magnetic_order": "none"}, "notes_on_the_results": {"notes": ["The least direct gap is only 0.65 eV in r²SCAN, whose gaps are usually too narrow, so the electronic permittivity and the figures that follow from it may be too large. In our tests r²SCAN's ε∞ was 7% above measurement in GaAs, but 29% in Cu₂O, whose band edge has d states.", "Of the 1.40 that the ions add to the mean permittivity, 0.41 comes from the vibration at 145 cm⁻¹ (kinetic energy 59% Cd and 37% Sb), 0.22 from that at 164 cm⁻¹ (55% Sb and 45% Cd) and 0.20 from that at 165 cm⁻¹ (66% Sb and 33% Cd). The lowest vibration that adds 0.1 or more is at 66 cm⁻¹ (51% Sb, 37% Cd and 11% Si), and adds 0.11. The polar vibrations' mean frequency, weighted by what each adds and taken over inverse squares, is 124 cm⁻¹. That leaves out those under 66 cm⁻¹, which together add only 0.07.", "The lowest optical vibration's kinetic energy is 51% Cd and 48% Sb, and the highest one's 86% Si and 14% Sb."]}, "run_times": {"this_property": ["r²SCAN+rVV10 finite-difference Γ-point phonons with their ground state (8 atoms, 200 k-points): 99 s on 16 vCPUs (AMD EPYC).", "r²SCAN DFPT permittivity and Born charges with their ground state (8 atoms, 200 k-points, further k-points of its own for the field's response): 52 s on 16 vCPUs (AMD EPYC).", "Together these used 40 vCPU-minutes."]}}